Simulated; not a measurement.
{"formula": "TmBi", "space_group": "Fm-3m", "property": "phonon-limited electrical resistivity", "method": {"name": "Harmonic phonons and their coupling to the electrons by linear response in r²SCAN, without spin–orbit coupling, and then the Boltzmann equation, whose result our own script scales to the converged plasma energy", "program": "our DFT code", "known_error": "In our tests it gave 0.35 to 1.6 times the measured resistivities of 37 compounds, and typically 0.85 times, but no crystal in those tests has 4f moments."}, "notes": ["The mesh of phonons stands for a supercell 13 Å wide. The electrons' smearing of 0.4 eV, with which the phonons were calculated, can hide a weak charge-density wave. For the sums over the Fermi surface, the phonons and their coupling were interpolated onto a much denser mesh.", "The wire is a square one along an edge of the cubic cell, whose walls scatter every electron diffusely. Wires in other directions may differ: in our two tests on cubic metals, they gave up to 7% more in NiAl, and about twice as much in ReO₃.", "The 4f moments of Tm, which would scatter the carriers too, are left out. Spin–orbit coupling is left out, which may matter with Bi.", "In our tests on 20 superconductors, λ in r²SCAN was typically 1.5 times the value inferred from experiment.", "The remaining notes are on the crystal's structure and ground state.", "Tm is calculated as trivalent, with its 4f electrons held in the core, so their moment and levels are left out. Its PAW file is pslibrary's, regenerated with an added f projector that was set by agreement with VASP.", "The ground state's values with spin–orbit coupling are our DFT code's without it, plus the changes that VASP finds in r²SCAN, since our DFT code can't add it with our PAW files that hold 4f electrons in the core."], "caution": "Some of these results are doubtful; see the notes after them.", "structure": {"cell": {"a": 6.195}, "sites": [["Tm", "4a", 0, 0, 0], ["Bi", "4b", 0.5, 0.5, 0.5]], "relaxed_in": "r²SCAN+rVV10", "starting_structure": "a calculated one from the Materials Project"}, "values": {"resistivity_300K_microohm_cm": 26, "resistivity_rise_300K_percent_per_K": 0.35, "resistivity_77K_microohm_cm": 5.1, "resistivity_of_8nm_wire_along_best_of_three_axes_300K_microohm_cm": 95, "current_weighted_mean_free_path_300K_nm": 29, "drude_lifetime_300K_fs": 38, "electronic_thermal_conductivity_by_wiedemann_franz_300K_W_per_m_K": 28, "plasma_energy_eV": 2.2, "root_mean_square_fermi_speed_1e6_m_per_s": 0.71, "states_of_both_spins_at_fermi_level_per_eV_per_atom": 0.11, "electron_phonon_coupling_lambda": 0.1, "transport_electron_phonon_coupling": 0.11, "phonon_energy_below_which_half_of_the_transport_coupling_lies_meV": 14, "phonon_energy_below_which_half_of_the_resistivity_at_77K_lies_meV": 14}, "ground_state": {"method": "r²SCAN+rVV10", "program": "our DFT code", "energy_above_hull_meV_per_atom": 0, "magnetic_order_without_4f_moments": "none"}, "notes_on_the_results": {"notes": ["The values aren't for the structure given, but for the one to which it relaxes again in r²SCAN without dispersion forces, where its volume is 1.6% larger.", "In μΩ cm, the resistivity is 1207 times the transport coupling, λ_tr, over the square of the plasma energy in eV, times 0.98 for how fully 300 K excites the phonons, and times 0.99 for the rest: the current favours the states that scatter least, and the bands change within kT of the Fermi level. The rise with temperature and the value at 77 K are by Ziman's formula, which at 77 K lay 10 to 80% above the full Boltzmann equation in our tests.", "The mean free path isn't scaled to the converged plasma energy, and its convergence with the mesh for the Fermi surface wasn't checked. With an eighth of the points on the mesh for the Fermi surface, the resistivity comes out within 1%, and the wire's differs by under 1%. The full mesh's density of states is within 3% of the converged one. The phonons' own mesh wasn't refined. The phonons were calculated directly at none of the wavevectors that would double the primitive cell, so an instability there could be missed."]}, "run_times": {"this_property": ["Our DFT code, r²SCAN single point (2 atoms, 6×6×6 k-mesh): 4 s on 4 vCPUs (Intel Xeon).", "Our DFT code, r²SCAN relaxation, 2 runs (2 atoms): 7 s (12×12×12 k-mesh, 4 steps) and 9 s (15×15×15 k-mesh, 3 steps) on 4 vCPUs (Intel Xeon).", "Our DFT code, r²SCAN DFPT electron–phonon coupling with its ground state, Boltzmann resistivity and Eliashberg equations (2 atoms, 9×9×9 k-mesh, 3×3×3 q-mesh, 22×22×22 fine k- and q-mesh): 2.8 min on 16 vCPUs (AMD EPYC).", "Together these used 47 vCPU-minutes."]}}